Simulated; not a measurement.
{"formula": "ScHf5N6", "space_group": "C2/m", "property": "orbital make-up of the electronic states", "method": {"name": "r²SCAN, with Löwdin's projections of the states", "program": "our DFT code", "known_error": "In our tests on 61 crystals, our DFT code and VASP agreed within 0.05 eV on a centre and 1 point on a share nine times in ten, but another choice of orbitals often changes a share by 10 to 60% of itself, and typically moves a centre by 0.1 eV, or by 0.3 for an early metal's d and 0.7 for a metal's p."}, "notes": ["Our DFT code projects the states on free atoms' orbitals, made orthogonal by Löwdin's method, and our own script averages over energy, so counts and shares are approximate.", "A shell's centre is the mean energy of the middle 80% of its filled states, over all its element's atoms, and its marks are the means around their 10% and 90% points. Its count includes its share of the bonds, so a formally empty shell has one too.", "What a shell has below the lowest energy that is counted, as in the 2s bands of N, O and F, is left out, so its count can be short.", "Energies are from the Fermi level, and states are counted down to −12 eV. A shell may have gaps between its marks, so its centre is a mean and needn't be a level. Weight in a distant band can pull a mark far out, and the centre too.", "Densities of states are of both spins, and are converged to about 5%, except beside narrow peaks and in dips. Those at the Fermi level are averaged over about 0.1 eV, so beside a steep edge they take in its tail.", "The rest of the states lies in shells that aren't named, such as most elements' outer s, or in no orbital, as between the atoms. Most metals' empty p shells aren't projected on, so their neighbours' counts and shares take in part of that weight.", "The d shell of Sc is wide enough to take in part of the neighbours' states, so its weight in the filled states and at the Fermi level can be too high.", "These states are calculated without spin–orbit coupling, which would split Hf 5d."], "structure": {"cell": {"a": 5.533, "b": 9.583, "c": 5.533, "beta": 109.45}, "sites": [["Sc", "2a", 0, 0, 0], ["Hf", "2d", 0, 0.5, 0.5], ["Hf", "4g", 0, 0.3336, 0], ["Hf", "4h", 0, 0.1644, 0.5], ["N", "4i", 0.2502, 0, 0.7518], ["N", "8j", 0.2496, 0.3332, 0.7487]], "relaxed_in": "r²SCAN", "starting_structure": "a calculated one from the Alexandria database"}, "values": {"filled_shells": {"Sc 3d": {"electrons_per_atom": 1.6, "centre_eV": -4.36, "lower_mark_eV": -7.1, "upper_mark_eV": -0.6}, "Hf 5d": {"electrons_per_atom": 2.4, "centre_eV": -4.77, "lower_mark_eV": -7.5, "upper_mark_eV": -0.6}, "N 2p": {"electrons_per_atom": 4.2, "centre_eV": -5.71, "lower_mark_eV": -7.4, "upper_mark_eV": -4.0}}, "states_at_the_fermi_level_per_eV_per_atom": 0.28, "mean_states_per_eV_per_atom_in_ranges_from_the_fermi_level": {"−1.5 to 0 eV": 0.2, "−0.3 to 0 eV": 0.26, "0 to 0.3 eV": 0.28, "0 to 1.5 eV": 0.34}, "shares_at_the_fermi_level_percent": {"Hf 5d": 69, "N 2p": 17, "Sc 3d": 11, "the rest": 4}, "states_at_the_fermi_level_per_eV_per_atom_of_its_element": {"Sc 3d": 0.36, "Hf 5d": 0.46, "N 2p": 0.092}}, "ground_state": {"method": "r²SCAN", "program": "our DFT code", "energy_above_hull_meV_per_atom": 14, "magnetic_order": "none"}, "notes_on_the_results": {"notes": ["Within 1.5 eV of the Fermi level the density of states, per eV and atom and averaged over about 0.1 eV, is highest (0.39) at +1.40 eV. Within 1.5 eV of the Fermi level it is lowest (0.13) at the lower end of that range."]}, "run_times": {"this_property": ["Our DFT code, r²SCAN single point with density of states (12 atoms, 448 k-points, 2,548-point k-mesh for the density of states): 51 s on 16 vCPUs (AMD EPYC)."]}}